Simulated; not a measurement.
{"formula": "ZrTi4Zn", "space_group": "P4/mmm", "property": "optical response and colour of a metal", "method": {"name": "r²SCAN", "program": "dft", "known_error": "In our tests on 21 metals, its reflectance near 633 nm missed the measured one by 4 percentage points in the median, but by 19 to 28 in copper, TiN and AuAl₂, and in an earlier test by 38 in VN."}, "notes": ["The spectrum is that of independent particles, without local fields or spin–orbit coupling. The free electrons' damping isn't calculated, but taken as 0.1 eV. The transitions between bands are smeared by 0.1 eV, and their lifetimes, which would smooth peaks and dips, are left out.", "A reflectance is a flat surface's at normal incidence, and the colour is that of its mirror reflection in daylight. They and ε are means over polarisations. The film is free-standing and has that mean ε, and the sunlight is AM1.5G. The sphere is far smaller than the wavelength, and a value for a range is a mean over photon energy. The dip is the lowest clear local minimum from 390 to 750 nm, and its place is only rough.", "The lowest plasmon is taken as the first energy at which ε₁ rises through zero with an ε₂ under 2, or under 5 if that zero is sharp. The strongest peak of energy loss can lie far higher. Over 8 eV ε₁ often grazes zero, so the plasmon can be many eV wide, and another zero could have counted. Its energy hasn't been tested against measurement."], "values": {"unscreened_plasma_energy_of_free_electrons_eV": 3.66, "least_unscreened_plasma_energy_over_polarisations_eV": 3.19, "polarisation_of_plasmon_and_onset": "across c", "lowest_plasmon_eV": 16.44, "interband_onset_eV": null, "reflectance_percent": {"450 nm": 50, "550 nm": 56, "633 nm": 60, "650 nm": 61}, "permittivity_at_633_nm": {"ε1": -5.3, "ε2": 23}, "dip_in_reflectance": {"wavelength_nm": 420, "reflectance_percent": 48}, "interband_ε2": {"0.5 eV": 85, "0.75 eV": 41, "1 eV": 35, "1.25 eV": 36, "1.5 eV": 34, "2 eV": 21, "3 eV": 15, "5 eV": 6.7}, "plasmonic_quality_−ε1/ε2_at_633_nm": 0.24, "colour_CIELAB": {"L*": 79, "a*": 2, "b*": 6, "C*": 6}, "sunlight_absorbed_by_an_opaque_piece_percent": 40, "daylight_through_a_10_nm_film_percent": 24, "width_of_hyperbolic_range_eV": 0.0, "absorption_of_a_small_sphere_in_water_um2_per_um3": {"400 to 700 nm": 15, "700 to 1350 nm": 4.4}, "mean_interband_ε2_from_800_to_2500_nm": 42}, "structure": {"cell": {"a": 2.987, "c": 11.901}, "sites": [["Zr", "1a", 0, 0, 0], ["Ti", "2g", 0, 0, 0.3515], ["Ti", "2h", 0.5, 0.5, 0.193], ["Zn", "1d", 0.5, 0.5, 0.5]], "relaxed_in": "r²SCAN", "starting_structure": "a calculated one from the Alexandria database"}, "ground_state": {"method": "r²SCAN", "program": "dft", "energy_above_hull_meV_per_atom": 68, "magnetic_order": "none"}, "notes_on_the_results": {"notes": ["The free electrons' plasma energy is 3.66 eV (3.9 across c and 3.2 along c). The plasmon is given for light polarised across c, where the crystal conducts best. That polarisation's ε₁ first rises through zero at 1.00 eV, but with an ε₂ of 32 that is too damped to count as a plasmon. The lowest zero that is sharp, or has little loss, is the plasmon at 16.44 eV.", "Up to 8 eV, the mean ε₂ of the transitions between bands has a local peak of 5.6 at 7.0 eV. For light polarised across c, the ε₂ of the transitions between bands is already over 1 at 0.3 eV, the lowest energy that is looked at, so no onset is given. A clear window, in which it stays under 1 just above the plasmon, is looked for only where the plasmon lies under 5 eV.", "At 633 nm, depending on the polarisation, it reflects 61% across c and 59% along c, a contrast of 2 points.", "The absorption of a small sphere of it in water has no strong, clear peak between 0.5 and 5 eV, but rises to 80 μm² per μm³ by 5 eV. The sphere's plasmon needs ε₁ near −3.5 and a small ε₂.", "From 2.39 eV to 2.65 eV, ε₁ is negative for one polarisation and positive for another, and that is the widest of several such stretches. But to count as hyperbolic it has to be larger in size than ε₂ in both, and no such range is 0.05 eV wide. Within that stretch it comes nearest at 2.52 eV, where ε is −1.9 + 15i across c and 1.5 + 15i along c."]}, "run_times": {"this_property": ["r²SCAN single point with independent-particle optics (6 atoms, 600 k-points, 300-point k-mesh for the optics, 95 bands, k·p interpolation between the k-points): 54 s on 4 vCPUs (AMD EPYC)."]}}